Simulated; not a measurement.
{"material": "P6/mmm LaGa₂(10-11) on P6₃/mmc Zr₂InN(0001)", "family": "joints between two conductors", "design": {"substrate": "Zr2InN", "film": "LaGa2", "fit": 1}, "method": "One abrupt interface between two stoichiometric slabs in vacuum, at 0 K, with the film strained to the substrate. Indices are on the axes of each space group's standard setting. Each crystal was relaxed beforehand in r²SCAN+rVV10 in VASP. The learned potential PET-MAD ranked its faces and endings, and with D3 chose the arrangement, and but for magnetic metals and some other magnets set the film's thinning and inner displacements and each slab's far face, which DFT holds as they are. r²SCAN+rVV10 in our DFT code (PAW, 480 eV, dipole correction) relaxed up to 6 Å on each side of the interface, and the same atoms of each slab alone, for up to three pairs of endings. The values are those of the pair with the highest work of separation less the cost of its two cuts, which is the potential's less what the bare slabs gain in DFT.", "check_against_measurements": {"summary": "The works were compared with published values for 30 pairs. The 6 pairs of solid elements, whose values rest on estimated surface energies, were 0.27 J/m² off (root mean square), but the 24 of a metal on a carbide, nitride or boride, mostly measured as liquid drops and then raised by 28% (the median by which the solid metals' calculated surface energies exceed their liquids' measured surface tensions), were 1.3 J/m² too high on average, and their differences hardly beat predicting none (1.15 against 1.26 J/m²). The work functions of 41 faces, nearly all of elements, were 0.31 eV off, and 0.11 eV too low on average. Works between other compounds, and the distance, are unchecked. About a fifth of the library was added after this comparison: most of its magnets, ordered alloys and semimetals, every crystal of over 24 atoms, and those with Pr, Nd or a noble gas.", "properties": {"work of separation": {"bar": "missed, with an error in a change of 1.18 J/m², against a bar of 0.45 and 1.44 for predicting no change", "least_change_taken_as_resolved": "1.45 J/m²"}, "contact potential": {"bar": "missed, with an error in a change of 0.41 eV, against a bar of 0.30 and 0.82 for predicting no change", "least_change_taken_as_resolved": "0.45 eV"}}}, "warnings": ["Nothing tests how far the two crystals would react in time, or whether this interface could be grown. Other faces, endings or oxygen contents can give very different values."], "substrate": {"formula": "Zr2InN", "space_group": "P6_3/mmc", "lattice_lengths_A": [3.285, 3.285, 14.876], "face": "(0001)", "cells_in_the_ending": 1, "outer_planes_before_relaxing": "Zr, N at 1.3 Å, Zr at 2.5 Å", "on_the_relaxed_bare_face": "each element's outermost atom lies at a depth of 0.0 Å for Zr, 1.2 Å for N and 4.9 Å for In", "bare_work_function_eV": 4.58}, "film": {"formula": "LaGa2", "space_group": "P6/mmm", "lattice_lengths_A": [4.283, 4.283, 4.457], "face": "(10-11)", "cells_in_the_ending": 1, "outer_planes_before_relaxing": "Ga, La at 0.5 Å, Ga at 1.0 Å, Ga at 2.9 Å", "on_the_relaxed_bare_face": "each element's outermost atom lies at a depth of 0.0 Å for Ga and 0.2 Å for La", "note": "The lattice lengths are the unstrained crystal's, and the bare levels the strained film's.", "bare_work_function_eV": 3.73}, "fit": "3 cells of LaGa₂(10-11) on 8 of Zr₂InN(0001), with [01-1-1] along [5-4-10], in 74.8 Å² and 109 atoms; the film is strained by +2.3% and −1.9% in the plane and +0.1% along its normal", "values": {"work_of_separation_J_per_m2": 2.91, "shortest_distance_across_A": 2.8, "contact_potential_eV": -0.85}, "standard_errors": {}, "definitions": {"work_of_separation_J_per_m2": "The energy to part the interface into two relaxed slabs, with the film still strained.", "shortest_distance_across_A": "The shortest distance between an atom of the substrate and one of the film.", "contact_potential_eV": "The film's work function less the substrate's, on the bare faces that join."}, "search": ["the learned potential PET-MAD, with D3's dispersion, relaxed 32 placings of 2 pairs of endings, and has a work of separation of 2.78 J/m² for this one", "Zr₂InN ends, before relaxing and in one cell of its face, in Zr, N at 1.3 Å, Zr at 2.5 Å", "LaGa₂ ends, before relaxing and in one cell of its face, in Ga, La at 0.5 Å, Ga at 1.0 Å, Ga at 2.9 Å"], "other_endings": ["in the same DFT with Zr₂InN ending in In, Zr at 2.5 Å, which ranks 0.92 J/m² behind: contact potential −0.31 eV and work of separation 2.00 J/m², with a bare work function of 4.04 eV for Zr₂InN and Ga–In nearest across (its joined cell's furthest atom, of Ga, moved 0.51 Å)"], "bonding": "shortest distance across 2.80 Å (Ga–Zr, the film's atom first); contacts within 1.17 times their covalent radii and 0.7 Å of both atoms' shortest: Ga–Zr 18.7 per nm² at 2.80–3.32 Å, La–Zr 6.7 per nm² at 3.22–3.59 Å", "structure": {"cell_A": [[-1.643, 8.536, 0.0], [-8.213, -2.845, 0.0], [0.0, 0.0, 40.32]], "symbols": "In Zr N Zr In Zr N Zr In Zr N Zr In Zr N Zr In Zr N Zr In Zr N Zr In Zr N Zr In Zr N Zr In Zr N Zr In Zr N Zr In Zr N Zr In Zr N Zr In Zr N Zr In Zr N Zr In Zr N Zr In Zr N Zr Ga La Ga Ga La Ga Ga La Ga Ga La Ga Ga La Ga Ga La Ga Ga La Ga Ga La Ga Ga La Ga Ga La Ga Ga La Ga Ga La Ga Ga La Ga Ga La Ga Ga La Ga", "substrate_atoms": 64, "positions_from_the_learned_potential_A": [[-6.58, 1.89, 6.83], [-4.93, 0.95, 9.32], [-6.57, -0.0, 10.54], [-6.57, 1.9, 11.81], [-4.93, 0.95, 14.28], [-6.56, 1.89, 16.73], [-6.55, -0.01, 17.95], [-4.94, 0.95, 19.24], [-8.22, 4.73, 6.83], [-6.57, 3.79, 9.32], [-8.21, 2.84, 10.54], [-8.21, 4.74, 11.81], [-6.57, 3.79, 14.28], [-8.23, 4.72, 16.75], [-8.21, 2.84, 18.02], [-6.53, 3.79, 19.19], [-3.29, 1.89, 6.83], [-1.65, 0.95, 9.32], [-3.29, -0.0, 10.54], [-3.29, 1.9, 11.81], [-1.64, 0.95, 14.28], [-3.28, 1.9, 16.72], [-3.29, 0.0, 17.93], [-1.68, 0.94, 19.17], [-4.93, 4.73, 6.83], [-3.29, 3.79, 9.32], [-4.93, 2.84, 10.54], [-4.93, 4.74, 11.81], [-3.29, 3.79, 14.28], [-4.93, 4.73, 16.72], [-4.91, 2.83, 17.95], [-3.29, 3.82, 19.19], [-4.93, -0.96, 6.83], [-4.93, 6.64, 9.32], [-6.57, 5.69, 10.54], [-4.93, -0.95, 11.81], [-4.93, 6.64, 14.28], [-4.93, -0.95, 16.72], [-6.58, 5.68, 17.96], [-4.94, 6.67, 19.16], [-8.22, -0.96, 6.83], [-6.57, -1.9, 9.32], [-1.64, 8.54, 10.54], [-8.21, -0.95, 11.81], [-6.57, -1.9, 14.28], [-8.21, -0.95, 16.72], [-1.64, 8.52, 18.0], [-6.59, -1.91, 19.2], [-1.65, 4.73, 6.83], [-8.22, 0.95, 9.32], [-1.64, 2.84, 10.54], [-1.64, 4.74, 11.81], [-8.21, 0.95, 14.28], [-1.64, 4.77, 16.74], [-1.63, 2.85, 17.96], [-8.19, 0.91, 19.2], [-3.29, 7.58, 6.83], [-1.65, 6.64, 9.32], [-3.29, 5.69, 10.54], [-3.29, 7.59, 11.81], [-1.64, 6.64, 14.28], [-3.25, 7.57, 16.75], [-3.27, 5.7, 17.99], [-1.6, 6.61, 19.43], [-2.24, 1.91, 33.49], [-5.18, 1.07, 33.23], [-2.46, -0.5, 32.7], [-4.6, 3.27, 31.04], [-1.86, 1.69, 30.31], [-5.13, 1.04, 29.93], [-3.69, 0.22, 28.06], [-4.72, 3.34, 27.59], [-1.92, 1.73, 27.12], [-6.52, 1.85, 25.29], [-3.74, 0.24, 24.66], [-4.62, 3.24, 24.34], [-3.68, 2.58, 21.79], [-6.82, 2.03, 22.21], [-3.37, 0.04, 21.49], [-8.27, 2.85, 33.49], [-2.99, 4.86, 33.23], [-8.48, 0.45, 32.7], [-2.41, 7.06, 31.04], [-7.88, 2.64, 30.31], [-2.94, 4.84, 29.93], [-1.5, 4.01, 28.06], [-2.53, 7.14, 27.59], [-7.95, 2.68, 27.12], [-4.37, 5.64, 25.26], [-1.56, 4.04, 24.76], [-2.47, 7.1, 24.5], [-1.45, 6.52, 22.36], [-4.49, 5.61, 22.18], [-1.59, 4.16, 21.42], [-6.08, 6.65, 33.49], [-9.01, 5.81, 33.23], [-6.29, 4.24, 32.7], [-6.79, -0.52, 31.04], [-5.69, 6.43, 30.31], [-8.96, 5.79, 29.93], [-7.52, 4.96, 28.06], [-6.91, -0.45, 27.59], [-5.76, 6.47, 27.12], [-0.51, 0.94, 25.26], [-7.58, 5.0, 24.77], [-6.78, -0.49, 24.35], [-5.72, -0.96, 21.8], [-0.54, 1.08, 22.17], [-7.68, 4.97, 21.42]], "relaxed_positions_A": [[-6.58, 1.89, 6.83], [-4.93, 0.95, 9.32], [-6.57, -0.0, 10.54], [-6.57, 1.9, 11.81], [-4.93, 0.95, 14.28], [-6.56, 1.89, 16.73], [-6.55, -0.01, 17.95], [-4.97, 0.97, 19.25], [-8.22, 4.73, 6.83], [-6.57, 3.79, 9.32], [-8.21, 2.84, 10.54], [-8.21, 4.74, 11.81], [-6.57, 3.79, 14.28], [-8.22, 4.73, 16.77], [-8.22, 2.85, 18.02], [-6.54, 3.8, 19.18], [-3.29, 1.89, 6.83], [-1.65, 0.95, 9.32], [-3.29, -0.0, 10.54], [-3.29, 1.9, 11.81], [-1.64, 0.95, 14.28], [-3.27, 1.89, 16.74], [-3.31, 0.01, 17.93], [-1.7, 0.93, 19.18], [-4.93, 4.73, 6.83], [-3.29, 3.79, 9.32], [-4.93, 2.84, 10.54], [-4.93, 4.74, 11.81], [-3.29, 3.79, 14.28], [-4.92, 4.74, 16.74], [-4.91, 2.83, 17.95], [-3.3, 3.82, 19.22], [-4.93, -0.96, 6.83], [-4.93, 6.64, 9.32], [-6.57, 5.69, 10.54], [-4.93, -0.95, 11.81], [-4.93, 6.64, 14.28], [-4.92, -0.96, 16.74], [-6.59, 5.7, 17.97], [-4.94, 6.69, 19.18], [-8.22, -0.96, 6.83], [-6.57, -1.9, 9.32], [-1.64, 8.54, 10.54], [-8.21, -0.95, 11.81], [-6.57, -1.9, 14.28], [-8.21, -0.95, 16.74], [-1.64, 8.51, 18.0], [-6.6, -1.9, 19.22], [-1.65, 4.73, 6.83], [-8.22, 0.95, 9.32], [-1.64, 2.84, 10.54], [-1.64, 4.74, 11.81], [-8.21, 0.95, 14.28], [-1.64, 4.75, 16.77], [-1.66, 2.85, 17.97], [-8.2, 0.91, 19.18], [-3.29, 7.58, 6.83], [-1.65, 6.64, 9.32], [-3.29, 5.69, 10.54], [-3.29, 7.59, 11.81], [-1.64, 6.64, 14.28], [-3.24, 7.56, 16.78], [-3.26, 5.7, 18.0], [-1.6, 6.61, 19.43], [-2.15, 1.86, 33.58], [-5.08, 1.02, 33.32], [-2.36, -0.55, 32.79], [-4.51, 3.23, 31.13], [-1.77, 1.65, 30.4], [-5.04, 1.0, 30.02], [-3.59, 0.18, 28.16], [-4.63, 3.3, 27.68], [-1.83, 1.69, 27.21], [-6.53, 1.87, 25.3], [-3.73, 0.25, 24.7], [-4.68, 3.29, 24.34], [-3.61, 2.55, 21.82], [-6.77, 2.01, 22.17], [-3.37, 0.05, 21.53], [-8.17, 2.81, 33.58], [-2.89, 4.82, 33.32], [-8.39, 0.4, 32.79], [-2.32, 7.02, 31.13], [-7.79, 2.6, 30.4], [-2.85, 4.79, 30.02], [-1.4, 3.97, 28.16], [-2.44, 7.09, 27.68], [-7.85, 2.63, 27.21], [-4.3, 5.61, 25.35], [-1.53, 4.04, 24.8], [-2.56, 7.16, 24.47], [-1.37, 6.47, 22.48], [-4.49, 5.6, 22.18], [-1.57, 4.2, 21.44], [-5.98, 6.6, 33.58], [-8.92, 5.77, 33.32], [-6.2, 4.2, 32.79], [-6.7, -0.57, 31.13], [-5.6, 6.39, 30.4], [-8.87, 5.74, 30.02], [-7.43, 4.92, 28.16], [-6.82, -0.49, 27.68], [-5.66, 6.43, 27.21], [-0.45, 0.91, 25.35], [-7.55, 4.98, 24.8], [-6.83, -0.45, 24.34], [-5.66, -1.0, 21.83], [-0.53, 1.08, 22.18], [-7.72, 4.94, 21.44]], "largest_force_eV_per_A": 0.025}, "run_times": ["structure search with the learned potential PET-MAD and D3 (109 atoms): 168 s on 16 vCPUs (AMD EPYC).", "r²SCAN+rVV10 relaxation of a slab in our DFT code, 5 runs (45 to 109 atoms): 25 to 377 s each on 16 vCPUs (AMD EPYC).", "r²SCAN+rVV10 single point of a slab in our DFT code, 5 runs (45 to 109 atoms): 23 to 370 s each on 16 vCPUs (AMD EPYC, Intel Xeon)."]}